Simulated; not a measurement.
{"formula": "NbO2F", "space_group": "P-1", "property": "relaxed structure and formation energy", "method": {"name": "r²SCAN", "program": "dft", "known_error": "On oxides and halides in our tests, it missed measured formation enthalpies by 0.07 eV per atom and volumes by 1% on average. Its competing phases and elements may have used any of our builds. Put on one zero, their energies agreed within 0.13 meV per atom in nine of ten, but about one magnetic run in fifty ended in another state."}, "notes": ["A learned potential took the relaxation's first steps, and DFT finished it. No distortion of lower symmetry was looked for, except any that an order of spins or orbitals brings, so the crystal may be unstable against one.", "The hull is built from a list of measured and predicted phases of these elements, in the same method. Most of those were relaxed by a learned potential and then loosely by DFT, which in a few left the potential's cell as it was.", "In our tests the cohesive energies of 22 transition metals missed by 0.4 eV per atom on average, and a compound carries its elements' errors in proportion.", "A label such as Nb1 counts that element's sites, in the structure's order.", "The formation energy is relative to bcc Nb, O₂ molecules and F₂ molecules.", "The relaxed crystal is itself among the listed phases, one from the Materials Project.", "The gap in r²SCAN is typically 20 to 30% too narrow, by our tests."], "structure": {"cell": {"a": 5.472, "b": 5.577, "c": 13.614, "alpha": 87.02, "beta": 88.96, "gamma": 61.5}, "sites": [["Nb", "2i", 0.1235, 0.2064, 0.917], ["Nb", "2i", 0.1787, 0.1608, 0.4166], ["Nb", "2i", 0.4712, 0.5158, 0.7508], ["O", "1a", 0, 0, 0], ["O", "1b", 0, 0, 0.5], ["O", "1c", 0, 0.5, 0], ["O", "1f", 0.5, 0, 0.5], ["O", "2i", 0.1613, 0.6618, 0.1702], ["O", "2i", 0.1624, 0.6752, 0.6692], ["O", "2i", 0.324, 0.345, 0.3353], ["O", "2i", 0.3624, 0.3035, 0.8315], ["F", "1d", 0.5, 0, 0], ["F", "1g", 0, 0.5, 0.5], ["F", "2i", 0.3409, 0.8287, 0.336], ["F", "2i", 0.3336, 0.8254, 0.8371]], "relaxed_in": "r²SCAN", "before_relaxation": {"source": "a calculated one from the Materials Project", "space_group": "P-1", "cell": {"a": 5.563, "b": 5.679, "c": 13.838, "alpha": 87.2, "beta": 89.19, "gamma": 61.52}, "sites": [["Nb", "2i", 0.1218, 0.2071, 0.9176], ["Nb", "2i", 0.1775, 0.1612, 0.4167], ["Nb", "2i", 0.4719, 0.5165, 0.7505], ["O", "1a", 0, 0, 0], ["O", "1b", 0, 0, 0.5], ["O", "1c", 0, 0.5, 0], ["O", "1f", 0.5, 0, 0.5], ["O", "2i", 0.1665, 0.666, 0.1688], ["O", "2i", 0.1681, 0.666, 0.6662], ["O", "2i", 0.3275, 0.3361, 0.3339], ["O", "2i", 0.3457, 0.3238, 0.8329], ["F", "1d", 0.5, 0, 0], ["F", "1g", 0, 0.5, 0.5], ["F", "2i", 0.3328, 0.8326, 0.3338], ["F", "2i", 0.336, 0.8322, 0.8339]]}}, "values": {"formation_energy_eV_per_atom": -3.003, "energy_above_hull_meV_per_atom": 95, "cohesive_energy_eV_per_atom": 6.25, "band_gap_eV": 1.84, "gap_is_direct": true, "least_direct_gap_eV": 1.84, "density_g_per_cm3": 3.93, "volume_Å3_per_atom": 15.19, "magnetic_order": "none", "dimensions_of_bonding": 3, "is_polar": false, "nearest_neighbours_Å": {"Nb–O": 1.81, "Nb–F": 1.97}, "neighbours": {"Nb1": "4 O at 1.81 to 1.98 Å and 2 F at 2.13 and 2.21 Å [NbO₄F₂ octahedron, uneven bonds, angles 80 to 100°]", "Nb2 and Nb3": "4 O at 1.85 to 2.06 Å and 2 F at 1.97 to 2.11 Å [NbO₄F₂ octahedron, uneven bonds, angles 83 to 98°]", "O1, O2, O3, O4, O6, O7 and O8": "2 Nb at 1.85 to 2.01 Å (159 to 180° apart)", "O5": "2 Nb at 1.81 and 2.06 Å (170° apart)", "F1, F2 and F3": "2 Nb at 2.01 to 2.13 Å (177 to 180° apart)", "F4": "2 Nb at 1.97 and 2.21 Å (171° apart)"}, "shortest_distances_of_other_pairs_Å": {"Nb–Nb": 3.75}, "lowest_mixture_of_other_formulas": [{"formula": "Nb3O7F", "space_group": "Cm", "share_of_atoms": 0.688, "formation_energy_eV_per_atom": -2.963, "structure_is_by_analogy": true}, {"formula": "NbOF3", "space_group": "Cmcm", "share_of_atoms": 0.312, "formation_energy_eV_per_atom": -3.263, "structure_is_from": "our own calculations"}], "energy_above_that_mixture_meV_per_atom": 54}, "measured": ["Measured on NbO2F (alloy, Pm-3m): band gap 3.2 eV.", "Measured on NbO2F (alloy, Pm-3m): band gap 3.29 eV (UV-vis diffuse reflectance).", "Measured on NbO2F (Pm-3m): density 4 g/cm³.", "Measured on NbO2F (cubic, Pm-3m): density 4 g/cm³ (298 K).", "Measured on NbO2F (ReO3 type, Pm-3m): optical gap 3.1 eV (diffuse reflectance)."], "notes_on_the_results": {"notes": ["Through its 4 O and 2 F, each Nb shares corners with 6 Nb (Nb–O/F–Nb 159 to 180°).", "The crystal lies 95 meV per atom above another structure of this formula, one from our own calculations in space group P3_121. That structure has a formation energy of −3.098 eV per atom and 15.0 Å³ per atom, and is listed with 12 atoms in its primitive cell. On its own mesh of k-points, that structure's gap is 3.0 eV in r²SCAN.", "No moments survive from a start with parallel spins.", "The band gap is direct, at Γ."]}, "run_times": {"relaxation_and_ground_state": ["The learned potential PET-MAD, first guess at the structure, which DFT may not use (24 atoms): 13 s on 4 vCPUs (AMD EPYC).", "r²SCAN single point, 2 runs (24 atoms): 16 s (140 k-points) and 18 s (32 k-points, spin-polarised) on 16 vCPUs (Intel Xeon).", "r²SCAN relaxation (24 atoms, 32 k-points, 10 steps): 26 s on 16 vCPUs (Intel Xeon).", "r²SCAN single point with band energies, 3 runs (24 atoms, 32 k-points): from 10 s (bands at 15 k-points) to 50 s (bands at 130 k-points) on 16 vCPUs (Intel Xeon), summing to 78 s.", "Together these used 38 vCPU-minutes."]}}